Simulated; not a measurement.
{"formula": "La3MgAlS7", "space_group": "P6_3", "property": "surface energy and band edges", "of": {"face": "(0 0 0 1)", "terminations": ["S (out of MgS4), with 3 La at 1.32 Å, 3 S at 1.62 Å, MgS4 at 3.03 Å and Al at 3.89 Å beneath it as cut", "Al, with MgS3 (out of MgS4) at 0.87 Å and 3 S at 2.28 Å beneath it as cut"]}, "method": {"name": "r²SCAN on a slab", "program": "dft"}, "notes": ["The cut isn't flat, but goes round some atoms.", "The cut breaks 9.9 La–S (3.05 to 3.58 Å), 3.3 Mg–S (2.62 Å) and 2.2 Al–S (2.22 Å) bonds per nm², for the two new faces together.", "The slab's two sides differ, so its energy and stress are their means, and any pair of numbers is in the order of the terminations.", "The slab is bare and stoichiometric. A learned potential (PET-OMat) chose its cut.", "The remaining notes are on the crystal's structure and ground state.", "The gap in r²SCAN is typically 20 to 30% too narrow, by our tests."], "caution": "Some of these results are doubtful; see the notes after them.", "values": {"mean_surface_energy_J_per_m2": null, "ionisation_energy_eV": null, "electron_affinity_eV": null}, "structure": {"cell": {"a": 10.251, "c": 6.116}, "sites": [["La", "6c", 0.1396, 0.376, 0], ["Mg", "2a", 0, 0, 0.2909], ["Al", "2b", "1/3", "2/3", 0.4201], ["S", "2b", "1/3", "2/3", 0.7834], ["S", "6c", 0.0886, 0.234, 0.5473], ["S", "6c", 0.1031, 0.5833, 0.2743]], "relaxed_in": "r²SCAN", "starting_structure": "a calculated one from the Materials Project", "slab": {"atoms": 72, "thickness_A": 18.3, "surface_cell": {"a": 10.25, "b": 10.25, "gamma": 120.0}}}, "ground_state": {"method": "r²SCAN", "program": "dft", "energy_above_hull_meV_per_atom": 0, "magnetic_order": "none"}, "notes_on_the_results": {"notes": ["As cut, the slab has an electric field inside, from a polar cut or from charge that passes between its sides, and it wasn't relaxed. Another termination of this face needn't have one. Such a field tilts a slab's levels, and makes its energy depend on its thickness. So its figures are unreliable, and none is given as a value."], "on_the_method": {"known_error": "None applies, since it gives no value."}}, "run_times": {"this_property": ["The learned potential PET-OMat, first guess at the structure, which DFT may not use (24 atoms): 8 s on 4 vCPUs (Intel Xeon).", "The learned potential PET-OMat, screening and relaxations of candidate slabs, 5 runs (at most 128 atoms): from 66 s (1 face) to 11 min (13 faces) on 16 vCPUs, summing to 18 min.", "r²SCAN relaxation in a fixed cell (48 atoms, 3 k-points, cell with vacuum, 5 steps): 2.5 min on 4 vCPUs (Intel Xeon Platinum 8488C).", "r²SCAN relaxation in a fixed cell, 4 runs (cell with vacuum): from 34 s (48 atoms, 6 k-points, 5 steps) to 61 s (72 atoms, 6 k-points, 6 steps) on 16 vCPUs (AMD EPYC), summing to 3.4 min.", "r²SCAN relaxation in a fixed cell (48 atoms, 6 k-points, cell with vacuum, 5 steps): 5 s on one H100 GPU.", "r²SCAN single point, 8 runs: from 18 s (24 atoms, 16 k-points) to 89 s (48 atoms, 8 k-points, cell with vacuum) on 4 vCPUs, summing to 6.5 min.", "r²SCAN single point, 12 runs: from 21 s (48 atoms, 4 k-points, cell with vacuum) to 12 min (120 atoms, 25 k-points, cell with vacuum) on 16 vCPUs (AMD EPYC), summing to 25 min.", "r²SCAN single point with band energies, 3 runs (72 atoms, 8 k-points, bands at 14 k-points, cell with vacuum): 1.7 to 2.4 min each on 16 vCPUs (AMD EPYC), summing to 6.0 min.", "r²SCAN single point with band energies, 2 runs (24 atoms, bands at 1 k-point): 19 s (16 k-points) and 25 s (36 k-points) on 4 vCPUs (AMD EPYC).", "HSE06 single point with band energies (24 atoms, 36 k-points, bands at 1 k-point): 58 s on 32 vCPUs (AMD EPYC).", "HSE06 single point, 3 runs (48 atoms, cell with vacuum): from 9.0 min (2 k-points) to 17 min (4 k-points) on 16 vCPUs (AMD EPYC), summing to 43 min.", "Together these used 27 vCPU-hours and 5 s of an H100.", "These runs were for 6 cuts of its faces together."]}}